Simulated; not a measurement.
{"formula": "Sr4Pt4Si", "space_group": "P4_2/n", "property": "optical response and colour of a metal", "method": {"name": "r²SCAN", "program": "dft", "known_error": "In our tests on 21 metals, its reflectance near 633 nm missed the measured one by 4 percentage points in the median, but by 19 to 28 in copper, TiN and AuAl₂, and in an earlier test by 38 in VN."}, "notes": ["The spectrum is that of independent particles, without local fields or spin–orbit coupling. The free electrons' damping isn't calculated, but taken as 0.1 eV. The transitions between bands are smeared by 0.1 eV, and their lifetimes, which would smooth peaks and dips, are left out.", "A reflectance is a flat surface's at normal incidence, and the colour is that of its mirror reflection in daylight. They and ε are means over polarisations. The film is free-standing and has that mean ε, and the sunlight is AM1.5G. The sphere is far smaller than the wavelength, and a value for a range is a mean over photon energy.", "The lowest plasmon is taken as the first energy at which ε₁ rises through zero with an ε₂ under 2, or under 5 if that zero is sharp."], "values": {"unscreened_plasma_energy_of_free_electrons_eV": 2.61, "least_unscreened_plasma_energy_over_polarisations_eV": 2.52, "polarisation_of_plasmon_and_onset": "none, as they are those of the mean ε", "lowest_plasmon_eV": null, "interband_onset_eV": null, "reflectance_percent": {"450 nm": 41, "550 nm": 49, "633 nm": 50, "650 nm": 51}, "permittivity_at_633_nm": {"ε1": -2.2, "ε2": 11}, "interband_ε2": {"0.5 eV": 51, "0.75 eV": 42, "1 eV": 24, "1.25 eV": 22, "1.5 eV": 16, "2 eV": 11, "3 eV": 6.2, "5 eV": 5.6}, "plasmonic_quality_−ε1/ε2_at_633_nm": 0.19, "colour_CIELAB": {"L*": 75, "a*": -4, "b*": 7, "C*": 8}, "sunlight_absorbed_by_an_opaque_piece_percent": 46, "daylight_through_a_10_nm_film_percent": 38, "width_of_hyperbolic_range_eV": 0.0, "absorption_of_a_small_sphere_in_water_um2_per_um3": {"400 to 700 nm": 28, "700 to 1350 nm": 7.5}, "mean_interband_ε2_from_800_to_2500_nm": 29}, "structure": {"origin_choice": 2, "cell": {"a": 8.726, "c": 6.146}, "sites": [["Sr", "8g", 0.0366, 0.6828, 0.1087], ["Pt", "8g", 0.0353, 0.3665, 0.4022], ["Si", "2a", 0.25, 0.25, 0.25]], "relaxed_in": "r²SCAN", "starting_structure": "a calculated one from the Alexandria database"}, "ground_state": {"method": "r²SCAN", "program": "dft", "energy_above_hull_meV_per_atom": 64, "magnetic_order": "none"}, "notes_on_the_results": {"notes": ["The free electrons' plasma energy is 2.61 eV (2.7 across c and 2.5 along c). The mean ε₁ first rises through zero at 3.10 eV, but with an ε₂ of 6.1 that is too damped to count as a plasmon. The mean ε has no plasmon up to 24 eV.", "The mean ε₂ of the transitions between bands is already over 1 at 0.3 eV, the lowest energy that is looked at, so no onset is given.", "At 633 nm, by axis, ε is −4.3 + 11i across c and 2.2 + 12i along c. Depending on the polarisation, it reflects 54% across c and 42% along c, a contrast of 11 points by the unrounded values.", "The absorption of a small sphere of it in water has no strong, clear peak between 0.5 and 5 eV, but rises to 75 μm² per μm³ by 5 eV. The sphere's plasmon needs ε₁ near −3.5 and a small ε₂.", "From 0.98 eV to 2.26 eV, ε₁ is negative for one polarisation and positive for another, and that is the widest of several such stretches. But to count as hyperbolic it has to be larger in size than ε₂ in both, and no such range is 0.05 eV wide. Within that stretch it comes nearest at 1.68 eV, where ε is −7.0 + 14i across c and 3.1 + 13i along c."]}, "run_times": {"this_property": ["r²SCAN single point with independent-particle optics (18 atoms, 128 k-points, 327 bands, k·p interpolation between the k-points): 1.9 min on 16 vCPUs (Intel Xeon)."]}}